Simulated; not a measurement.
{"formula": "Ca2MnI6", "space_group": "R-3", "property": "relaxed structure and formation energy", "method": {"name": "r²SCAN+U+rVV10 (U = 1.7 eV on Mn)", "program": "our DFT code", "known_error": "On oxides and halides with a U in our tests, it missed measured formation enthalpies by 0.03 eV per atom and volumes by 2% on average. Its competing phases and elements may have used any of our builds. Put on one zero, their energies agreed within 0.13 meV per atom in nine of ten, but about one magnetic run in fifty ended in another state."}, "notes": ["A learned potential took the relaxation's first steps, and DFT finished it. No distortion of lower symmetry was looked for, except any that an order of spins or orbitals brings, so the crystal may be unstable against one.", "The values with spin–orbit coupling rest on a further run, with no atom moved and the spins started along c. All the others leave it out. In our tests on six compounds, our DFT code and VASP differed by 0.01 eV per atom on average in the coupling's effect on the formation energy.", "The hull is built from a list of measured and predicted phases of these elements, in the same method. Most of those were relaxed by a learned potential and then loosely by DFT, which in a few left the potential's cell as it was.", "The energies of the metals with a U, and of O₂, F₂ and Cl₂, each have a shift that is fitted to measured formation enthalpies.", "The formation energy is relative to fcc Ca, Mn's fitted energy and solid I₂.", "Its gap is called direct or indirect in the zone of the magnetic cell, which is twice as large as the crystal's primitive cell and folds its bands.", "In our tests on five chlorides and bromides, the gap in r²SCAN with a U was up to 1.5 eV too narrow.", "With spin–orbit coupling a gap in r²SCAN+U+rVV10 is usually too narrow, so it needn't be nearer the real one than the gap without.", "r²SCAN+U+rVV10 can choose the wrong magnetic order, or give one to a crystal that really has none."], "caution": "Some of these results are doubtful; see the notes after them.", "values": {"formation_energy_eV_per_atom": -1.505, "energy_above_hull_meV_per_atom": 10, "band_gap_eV": 3.63, "gap_is_direct": false, "least_direct_gap_eV": 3.65, "density_g_per_cm3": 4.34, "volume_Å3_per_atom": 38.1, "magnetic_order": "antiferromagnetic", "kind_of_order_is_decided_in_this_method": false, "net_moment_μB_per_formula_unit": 0.0, "formation_energy_with_spin_orbit_eV_per_atom": -1.486, "band_gap_with_spin_orbit_eV": 3.35, "dimensions_of_bonding": 2, "is_polar": false, "nearest_neighbours_Å": {"Mn–I": 2.95, "Ca–I": 3.12}, "neighbours": {"Ca": "6 I at 3.12 Å [CaI₆ octahedron, angles 85 to 93°]", "Mn": "6 I at 2.95 Å [MnI₆ octahedron]", "I": "1 Mn at 2.95 Å and 2 Ca at 3.12 Å"}, "lowest_mixture_of_other_formulas": [{"formula": "CaI2", "space_group": "P-3m1", "share_of_atoms": 0.667, "formation_energy_eV_per_atom": -1.849, "structure_is_from": "the Materials Project"}, {"formula": "MnI2", "space_group": "P-3m1", "share_of_atoms": 0.333, "formation_energy_eV_per_atom": -0.848, "structure_is_from": "the Materials Project"}], "energy_above_that_mixture_meV_per_atom": 10}, "structure": {"cell": {"a": 7.559, "c": 20.787}, "sites": [["Ca", "6c", 0, 0, 0.3322], ["Mn", "3a", 0, 0, 0], ["I", "18f", -0.0027, 0.314, 0.9166]], "relaxed_in": "r²SCAN+U+rVV10 (U = 1.7 eV on Mn)", "before_relaxation": {"source": "a calculated one, made by putting other elements into a structure from the Materials Project or the Crystallography Open Database and relaxing it with the learned potential PET-OMat", "space_group": "R-3", "cell": {"a": 7.665, "c": 22.108}, "sites": [["Ca", "6c", 0, 0, 0.3338], ["Mn", "3a", 0, 0, 0], ["I", "18f", 0.0011, 0.3126, 0.9223]]}}, "notes_on_the_results": {"notes": ["Through its 6 I, Ca shares edges with 3 Ca and 3 Mn. Through its 6 I, Mn shares edges with 6 Ca.", "The strongest bonds, judged by their lengths, form layers, and the shortest contact between those is I–I at 4.23 Å.", "Another structure of this formula, one from Alexandria in space group P-31m, lies 1 meV per atom above the crystal, which counts as a tie, and has nearly the same volume.", "The magnetic order is undecided, since the lowest states are too close to rank with confidence. The spins lie 7.6 Å or more apart and hardly couple, so they would be paramagnetic at all but the lowest temperatures.", "The gap depends on the order: in r²SCAN+U+rVV10 and on the same k-points, another state, with a net moment of 5.0 μB per formula unit, has a gap that is 0.09 eV narrower.", "Occupations of the d shells' natural orbitals, out of 1 for each spin, with U = 1.7 eV on Mn: Mn, majority 1.00 × 5 and minority 0.11 × 2, 0.02 × 3.", "Its band edges weren't searched for again with spin–orbit coupling, so its gap with that may be too wide."]}, "run_times": {"relaxation_and_ground_state": ["Our DFT code, r²SCAN+U+rVV10 single point, 6 runs (spin-polarised): from 6 s (9 atoms, 25 k-points, light settings) to 99 s (18 atoms, 16 k-points, light settings) on 4 vCPUs, summing to 2.6 min.", "Our DFT code, r²SCAN+U+rVV10 relaxation, 4 runs (9 atoms, spin-polarised): from 9 s (3×3×3 k-mesh, 2 steps) to 47 s (25 k-points, 7 steps) on 4 vCPUs, summing to 1.9 min.", "Our DFT code, r²SCAN+U+rVV10 relaxation (18 atoms, 64 k-points, spin-polarised, 2 steps): 21 s on 16 vCPUs (AMD EPYC).", "Our DFT code, r²SCAN+U+rVV10 single point with band energies, 2 runs (18 atoms, 64 k-points, spin-polarised): 42 s (bands at 27 k-points) and 56 s (bands at 62 k-points) on 16 vCPUs.", "Our DFT code, r²SCAN+U+rVV10 single point with band energies, 2 runs (18 atoms, spin-polarised): 29 s (16 k-points, bands at 9 k-points) and 73 s (64 k-points, bands at 15 k-points) on 4 vCPUs.", "Our DFT code, r²SCAN+U+rVV10+SOC single point with band energies (18 atoms, 16 k-points, bands at 9 k-points): 35 s on 16 vCPUs (AMD EPYC).", "Together these used 66 vCPU-minutes."]}}